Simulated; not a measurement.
{"formula": "C13H12O6", "space_group": "P2_1", "property": "electric field gradients and quadrupole couplings", "method": {"name": "r²SCAN+rVV10", "program": "dft", "known_error": "In our tests on 74 crystals, 83 quadrupole couplings of various elements lay typically 10% from the measured ones, and within 25% four times in five, though small ones can be far off."}, "notes": ["The gradients are for atoms at rest. Vzz is the tensor's principal value of largest size. A coupling is the size of eQVzz/h, for the isotope's tabulated quadrupole moment Q (Stone, IAEA, INDC(NDS)-0833, 2021). A site's number counts its element's sites in the structure's order.", "Our tests had no ²H. Where water or a CH₃, NH₃ or NH₄ group turns, a measured coupling is an average, and can be far smaller.", "The remaining notes are on the crystal's structure and ground state.", "In a crystal of molecules, the gap in r²SCAN+rVV10 was typically 35 to 45% narrower than by G₀W₀ in our tests."], "caution": "Some of these results are doubtful; see the notes after them.", "structure": {"cell": {"a": 5.596, "b": 7.684, "c": 12.844, "beta": 97.95}, "sites": [["C", "2a", 0.0266, 0, 0.0231], ["C", "2a", 0.0189, 0.3996, 0.5671], ["C", "2a", 0.0849, 0.9793, 0.3529], ["C", "2a", 0.1012, 0.9009, 0.5352], ["C", "2a", 0.1508, 0.437, 0.1453], ["C", "2a", 0.1925, 0.5638, 0.2376], ["C", "2a", 0.2333, 0.4546, 0.9676], ["C", "2a", 0.3091, 0.0601, 0.3755], ["C", "2a", 0.322, 0.9851, 0.5579], ["C", "2a", 0.3549, 0.4727, 0.0807], ["C", "2a", 0.3879, 0.6892, 0.2077], ["C", "2a", 0.4268, 0.0651, 0.4779], ["C", "2a", 0.4469, 0.9897, 0.6686], ["H", "2a", -0.0093, 0.9792, 0.2731], ["H", "2a", 0.0215, 0.836, 0.5968], ["H", "2a", 0.0255, 0.6263, 0.2527], ["H", "2a", 0.132, 0.3031, 0.1704], ["H", "2a", 0.1921, 0.3358, 0.5845], ["H", "2a", 0.2363, 0.3152, 0.9469], ["H", "2a", 0.3516, 0.8277, 0.2115], ["H", "2a", 0.3828, 0.8828, 0.7151], ["H", "2a", 0.3924, 0.1196, 0.3128], ["H", "2a", 0.3996, 0.6284, 0.5038], ["H", "2a", 0.4884, 0.8878, 0.9006], ["H", "2a", 0.4942, 0.5467, 0.9], ["O", "2a", 0.0691, 0.9837, 0.9239], ["O", "2a", 0.1827, 0.0443, 0.0931], ["O", "2a", 0.3009, 0.4808, 0.33], ["O", "2a", 0.3188, 0.559, 0.8918], ["O", "2a", 0.4068, 0.1517, 0.7194], ["O", "2a", 0.416, 0.6513, 0.1022]], "relaxed_in": "r²SCAN+rVV10", "starting_structure": "a measured one from the Crystallography Open Database"}, "values": {"sites": {"C1": {"Vzz_1e21_V_per_m2": -3.84, "asymmetry": 0.99}, "C2": {"Vzz_1e21_V_per_m2": 3.27, "asymmetry": 0.05}, "C3": {"Vzz_1e21_V_per_m2": 3.15, "asymmetry": 0.1}, "C4": {"Vzz_1e21_V_per_m2": 3.18, "asymmetry": 0.09}, "C5": {"Vzz_1e21_V_per_m2": 4.89, "asymmetry": 0.21}, "C6": {"Vzz_1e21_V_per_m2": 3.32, "asymmetry": 0.56}, "C7": {"Vzz_1e21_V_per_m2": 2.65, "asymmetry": 0.55}, "C8": {"Vzz_1e21_V_per_m2": 2.84, "asymmetry": 0.23}, "C9": {"Vzz_1e21_V_per_m2": 2.14, "asymmetry": 0.77}, "C10": {"Vzz_1e21_V_per_m2": 3.62, "asymmetry": 0.34}, "C11": {"Vzz_1e21_V_per_m2": -4.08, "asymmetry": 0.59}, "C12": {"Vzz_1e21_V_per_m2": 3.16, "asymmetry": 0.08}, "C13": {"Vzz_1e21_V_per_m2": 3.76, "asymmetry": 0.95}, "H1": {"Vzz_1e21_V_per_m2": 2.82, "asymmetry": 0.05, "isotope": "2H", "quadrupole_coupling_size_MHz": 0.195, "highest_NQR_line_MHz": 0.148}, "H2": {"Vzz_1e21_V_per_m2": 2.86, "asymmetry": 0.07, "isotope": "2H", "quadrupole_coupling_size_MHz": 0.197, "highest_NQR_line_MHz": 0.152}, "H3": {"Vzz_1e21_V_per_m2": 2.59, "asymmetry": 0.06, "isotope": "2H", "quadrupole_coupling_size_MHz": 0.179, "highest_NQR_line_MHz": 0.137}, "H4": {"Vzz_1e21_V_per_m2": 2.64, "asymmetry": 0.08, "isotope": "2H", "quadrupole_coupling_size_MHz": 0.182, "highest_NQR_line_MHz": 0.14}, "H5": {"Vzz_1e21_V_per_m2": 2.85, "asymmetry": 0.05, "isotope": "2H", "quadrupole_coupling_size_MHz": 0.197, "highest_NQR_line_MHz": 0.15}, "H6": {"Vzz_1e21_V_per_m2": 2.45, "asymmetry": 0.06, "isotope": "2H", "quadrupole_coupling_size_MHz": 0.17, "highest_NQR_line_MHz": 0.13}, "H7": {"Vzz_1e21_V_per_m2": 2.69, "asymmetry": 0.04, "isotope": "2H", "quadrupole_coupling_size_MHz": 0.186, "highest_NQR_line_MHz": 0.141}, "H8": {"Vzz_1e21_V_per_m2": 2.47, "asymmetry": 0.01, "isotope": "2H", "quadrupole_coupling_size_MHz": 0.17, "highest_NQR_line_MHz": 0.128}, "H9": {"Vzz_1e21_V_per_m2": 2.92, "asymmetry": 0.06, "isotope": "2H", "quadrupole_coupling_size_MHz": 0.202, "highest_NQR_line_MHz": 0.154}, "H10": {"Vzz_1e21_V_per_m2": 2.84, "asymmetry": 0.06, "isotope": "2H", "quadrupole_coupling_size_MHz": 0.197, "highest_NQR_line_MHz": 0.15}, "H11": {"Vzz_1e21_V_per_m2": 2.6, "asymmetry": 0.04, "isotope": "2H", "quadrupole_coupling_size_MHz": 0.18, "highest_NQR_line_MHz": 0.137}, "H12": {"Vzz_1e21_V_per_m2": 3.53, "asymmetry": 0.17, "isotope": "2H", "quadrupole_coupling_size_MHz": 0.244, "highest_NQR_line_MHz": 0.193}, "O1": {"Vzz_1e21_V_per_m2": 14.2, "asymmetry": 0.4, "Vzz_axis": "at 36° to its shortest bond (to C)", "isotope": "17O", "quadrupole_coupling_size_MHz": 8.76, "highest_NQR_line_MHz": 2.55}, "O2": {"Vzz_1e21_V_per_m2": -13.9, "asymmetry": 0.16, "Vzz_axis": "at 89° to its shortest bond (to C)", "isotope": "17O", "quadrupole_coupling_size_MHz": 8.57, "highest_NQR_line_MHz": 2.56}, "O3": {"Vzz_1e21_V_per_m2": -18.5, "asymmetry": 0.96, "Vzz_axis": "at 89° to its shortest bond (to C)", "isotope": "17O", "quadrupole_coupling_size_MHz": 11.5, "highest_NQR_line_MHz": 3.05}, "O4": {"Vzz_1e21_V_per_m2": -17.6, "asymmetry": 0.94, "Vzz_axis": "at 90° to the line to its nearest atom, an H", "isotope": "17O", "quadrupole_coupling_size_MHz": 10.9, "highest_NQR_line_MHz": 2.92}, "O5": {"Vzz_1e21_V_per_m2": -17.3, "asymmetry": 1.0, "isotope": "17O", "quadrupole_coupling_size_MHz": 10.7, "highest_NQR_line_MHz": 2.83}, "O6": {"Vzz_1e21_V_per_m2": 17.5, "asymmetry": 0.94, "Vzz_axis": "at 38° to its shortest bond (to C)", "isotope": "17O", "quadrupole_coupling_size_MHz": 10.8, "highest_NQR_line_MHz": 2.89}}}, "ground_state": {"method": "r²SCAN+rVV10", "program": "dft", "energy_above_hull_meV_per_atom": 266, "magnetic_order": "none"}, "notes_on_the_results": {"notes": ["By Löwdin's projections, O3's p orbital along the axis of Vzz holds 1.87 electrons, and the two across it 1.42 each on average; O4's p orbital along the axis of Vzz holds 1.92 electrons, and the two across it 1.49 each on average; O6's p orbital along the axis of Vzz holds 1.25 electrons, and the two across it 1.74 each on average. These counts move charge from anions to cations, so they compare only between sites with like neighbours, and to about 0.03 electron. In our tests such counts followed large changes of a gradient, but not always those of about 10%.", "Where the asymmetry is near 1, Vzz's sign and axis say little.", "The remaining notes are on the crystal's structure and ground state.", "Its volume ends 6% smaller than in the measured structure from which it began. The calculation leaves out thermal and zero-point expansion."]}, "run_times": {"this_property": ["r²SCAN+rVV10 single point with electric field gradients (62 atoms, 72 k-points): 35 s on 16 vCPUs (Intel Xeon).", "r²SCAN+rVV10 single point (62 atoms, 72 k-points): 58 s on 16 vCPUs (Intel Xeon).", "Together these used 25 vCPU-minutes."]}}